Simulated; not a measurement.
{"formula": "Ca4(CN2)N2", "space_group": "Pnma", "property": "elastic stiffness", "method": {"name": "r²SCAN, from the stresses under strains of about 1% with the atoms relaxed, at 0 K", "program": "dft", "known_error": "In our tests of r²SCAN on semiconductors and insulators without moments, the bulk modulus was typically 6% from the measured one (167 crystals), and the shear modulus 4%, mostly too high (57)."}, "notes": ["The constants are the independent ones, in Voigt's notation, with x along a and y in the plane of a and b.", "The first three moduli are a polycrystal's, as Hill's means of Reuss's and Voigt's bounds, and they give the sound speeds and the Debye temperature. The hydrostatic bulk modulus is a single crystal's, in the limit of zero pressure. The minimum conductivity is Cahill's estimate of what vibrations alone would carry in the same solid fully disordered, at high temperature, and isn't the crystal's.", "An elastically stable crystal can still have unstable vibrations.", "The remaining notes are on the crystal's structure and ground state.", "The gap in r²SCAN is typically 20 to 30% too narrow, by our tests."], "values": {"bulk_modulus_GPa": 71.6, "shear_modulus_GPa": 32.2, "young_modulus_GPa": 83.9, "poisson_ratio": 0.3, "elastically_stable": true, "elastic_constants_GPa": {"C11": 160, "C12": 35.7, "C13": 57.7, "C22": 148, "C23": 43.2, "C33": 84.7, "C44": 26.1, "C55": 35.8, "C66": 23.9}, "density_g_per_cm3": 2.7, "hydrostatic_bulk_modulus_GPa": 69.3, "bulk_modulus_bounds_GPa": [69.3, 74.0], "shear_modulus_bounds_GPa": [30.1, 34.2], "universal_anisotropy_index": 0.75, "bulk_over_shear_modulus": 2.23, "young_moduli_along_x_y_z_GPa": [120, 126, 57.3], "linear_compressibilities_along_x_y_z_per_TPa": [2.45, 3.76, 8.22], "longitudinal_sound_speed_km_per_s": 6.51, "transverse_sound_speed_km_per_s": 3.45, "mean_sound_speed_km_per_s": 3.86, "debye_temperature_K": 460, "minimum_lattice_thermal_conductivity_W_per_m_K": 1.2}, "structure": {"cell": {"a": 11.414, "b": 3.555, "c": 13.841}, "sites": [["Ca", "4c", 0.1133, 0.25, 0.1718], ["Ca", "4c", 0.1403, 0.25, 0.7605], ["Ca", "4c", 0.3764, 0.25, 0.8845], ["Ca", "4c", 0.3797, 0.25, 0.46], ["C", "4c", 0.3603, 0.25, 0.0873], ["N", "4c", 0.2332, 0.25, 0.3154], ["N", "4c", 0.2672, 0.25, 0.0423], ["N", "4c", 0.4543, 0.25, 0.1318], ["N", "4c", 0.5003, 0.25, 0.6167]], "relaxed_in": "r²SCAN", "starting_structure": "a calculated one from the Materials Project"}, "ground_state": {"method": "r²SCAN", "program": "dft", "energy_above_hull_meV_per_atom": 0, "magnetic_order": "none"}, "run_times": {"this_property": ["r²SCAN relaxation in a fixed cell for the elastic constants, 7 runs (36 atoms, 40 k-points): from 19 s (1 step) to 52 s (6 steps) on 16 vCPUs (AMD EPYC), summing to 4.1 min."]}}